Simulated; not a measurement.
{"formula": "FeTi2O2(PO4)2", "space_group": "P2_1/c", "property": "vacancy", "of": {"defect": "Fe vacancy", "charge": 0}, "method": {"name": "r²SCAN+U (U = 2.5 eV on Fe and 1.4 eV on Ti) supercell, relaxed in a fixed cell", "program": "dft", "known_error": ""}, "notes": ["It is in a ferromagnetic supercell of 90 atoms that repeats every 10.4 Å.", "With a U, the energy of elemental Fe has a shift that is fitted to measured formation enthalpies.", "In the compound the chemical potential of Fe is at most its element's, and wherever it is lower, the vacancy costs less by as much.", "Only the neutral defect was calculated, though in a crystal with a gap a charged one may cost less.", "The remaining notes are on the crystal's structure and ground state.", "In our tests on oxides, the gap in r²SCAN with a U missed measured ones by 0.5 eV on average, and was about as often too wide as too narrow.", "r²SCAN+U can choose the wrong magnetic order, or give one to a crystal that really has none."], "caution": "The crystal's structure or ground state is in some doubt; see the notes after the results.", "structure": {"cell": {"a": 7.379, "b": 7.393, "c": 7.354, "beta": 119.22}, "sites": [["Fe", "2a", 0, 0, 0], ["Ti", "4e", 0.2668, 0.2239, 0.7911], ["P", "4e", 0.2475, 0.623, 0.9981], ["O", "4e", 0.0583, 0.7495, 0.9068], ["O", "4e", 0.2277, 0.0036, 0.3226], ["O", "4e", 0.2348, 0.1629, 1.0031], ["O", "4e", 0.2562, 0.5106, 0.1769], ["O", "4e", 0.441, 0.7409, 0.0778]], "relaxed_in": "r²SCAN+U (U = 2.5 eV on Fe and 1.4 eV on Ti)", "starting_structure": "a calculated one from the Materials Project"}, "values": {"formation_energy_with_its_atom_put_in_its_element_eV": 2.71, "element_as": "Fe's fitted energy", "change_of_net_moment_muB": -2.0}, "ground_state": {"method": "r²SCAN+U", "program": "dft", "energy_above_hull_meV_per_atom": 0, "magnetic_order": "ferromagnetic", "kind_of_order_is_decided_in_this_method": false}, "notes_on_the_results": {"notes": ["Relaxing moves the nearest atoms: 6 O by between 0.03 Å inwards and 0.16 Å outwards.", "The crystal's gap in r²SCAN+U is 1.99 eV, and the vacancy leaves 6.0 empty states in it, about 1.0 eV above the valence band, and 2.0 empty states in it, about 1.7 eV above the valence band. Further empty levels lie down to about 0.2 eV under the conduction band.", "If Fe's charge in the crystal is +2, as was assumed, its vacancy leaves two holes. A U can hold them on single atoms, so relaxations were started with them on chosen atoms, and with none chosen. In the lowest, they go mainly to 2 Fe at 5.2 Å from the empty site. The moment within those atoms' spheres is 4.0 μB, against 3.5 in the crystal. Of the four starts, one ended in that state. The start on 2 Fe at 5.2 Å ended with them on 2 Fe at 5.2 Å, 0.02 eV higher. The start on 2 Fe at 7.4 Å ended with them on 2 Fe at 7.4 Å, 0.09 eV higher. The start with none chosen ended with them on 2 Fe at 5.2 Å, 0.02 eV higher. No start put a lone hole on a single anion. Other placements may be lower.", "A learned potential (PET-OMat) gave DFT its first guess. It also pushed the atoms around this vacancy to look for other minima, and the lowest that it reached in that way led DFT to the same energy as another starting structure. Four further starting structures for DFT had a new bond between two of the vacancy's anions, or one anion moved into the empty site. One of the first kind gave the lowest form, though those anions moved apart again. Also relaxed: the same site from its first guess, 0.02 eV higher (its largest move is Ti's 0.22 Å).", "The remaining notes are on the crystal's structure and ground state.", "The magnetic order is undecided, since the lowest states are too close to rank with confidence."]}, "run_times": {"this_property": ["The learned potential PET-OMat, relaxations of a supercell with a vacancy (89 atoms, 1 defect position): 1.8 min on 16 vCPUs (AMD EPYC).", "r²SCAN+U relaxation in a fixed cell, 20 runs (8 k-points, spin-polarised): from 2.6 min (89 atoms, 9 steps) to 31 min (89 atoms, 20 steps) on 16 vCPUs (Intel Xeon), summing to 3.4 h.", "r²SCAN+U single point, 4 runs (spin-polarised): from 21 s (30 atoms, 24 k-points) to 5.5 min (89 atoms, 3×3×3 k-mesh) on 16 vCPUs (Intel Xeon), summing to 12 min.", "Together these used 57 vCPU-hours.", "Its runs, timed or not, include those on the perfect crystal, but not any shared ones behind its element's energy."]}}